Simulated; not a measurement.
{"formula": "TiNbFe4", "space_group": "F-43m", "property": "surface energy and work function", "of": {"face": "(1 1 0)", "termination": "half a plane of Fe, with TiNbFe2 at 1.21 Å beneath it as cut"}, "method": {"name": "r²SCAN on a slab", "program": "dft", "known_error": "In our r²SCAN tests on four faces of Fe and Ni, work functions were 0.25 to 1.0 eV too low, and Fe's mean surface energy matched measurement; other magnets' are untested."}, "notes": ["The slab was started in the crystal's magnetic order, and no other was tried at the face.", "The surface stress is rough: in our test on one face of a metal, it went from 0.8 to 1.9 N/m with the mesh and the thickness.", "The moments are sizes, for each element's outermost atoms, however deep those lie. Each is within a sphere whose radius is about 0.4 of its atom's shortest bond, so a change in that bond at the face changes the value by that alone.", "The cut leaves half of one plane on each side, and a face that ends in a whole plane can have very different values.", "The cut breaks 24.1 Nb–Fe (2.84 Å), 18.1 Fe–Fe (2.43 Å), 18.1 Ti–Fe (2.84 Å) and 6.0 Ti–Nb (2.97 Å) bonds per nm², for the two new faces together.", "The slab is bare and stoichiometric. A learned potential (PET-OMat) chose its cut and starting positions, from which r²SCAN relaxed it. A reconstruction may have been missed, and no other thickness was tried.", "The remaining notes are on the crystal's structure and ground state.", "r²SCAN puts the magnetic metals Cr, Fe and Co too low in energy beside many of their compounds, so one that has been made can seem unstable, most of all where that element is among its competing phases.", "r²SCAN can give a metal moments that are too large, or that the real one lacks, and can choose the wrong order."], "caution": "The crystal's structure or ground state is in some doubt; see the notes after the results.", "structure": {"cell": {"a": 6.853}, "sites": [["Ti", "4a", 0, 0, 0], ["Nb", "4c", 0.25, 0.25, 0.25], ["Fe", "16e", 0.6252, 0.6252, 0.6252]], "relaxed_in": "r²SCAN", "starting_structure": "a calculated one from the Alexandria database", "slab": {"atoms": 30, "thickness_A": 12.1, "surface_cell": {"a": 4.85, "b": 6.85, "gamma": 90.0}}}, "values": {"surface_energy_J_per_m2": 2.7, "work_function_eV": 4.1, "tensile_surface_stress_averaged_over_directions_N_per_m": 1.6, "outer_atoms_move_out_from_slab_middle_A": {"Fe": -0.09}, "moment_within_spheres_of_topmost_atoms_μB": {"Fe": 2.92, "Ti": 1.2, "Nb": 0.88}, "their_moment_within_spheres_in_the_crystal_μB": {"Fe": 2.44, "Ti": 0.88, "Nb": 0.71}}, "ground_state": {"method": "r²SCAN", "program": "dft", "energy_above_hull_meV_per_atom": 15, "magnetic_order": "ferrimagnetic"}, "notes_on_the_results": {"notes": ["Another cut of this face gives 2.66 J/m², as the mean of its two sides.", "Another cut of this face gives 2.68 J/m², as the mean of its two sides.", "The remaining notes are on the crystal's structure and ground state.", "Learned potentials relaxed some other structures of this formula and put them higher, and DFT didn't calculate them, so one may still be lower."]}, "run_times": {"this_property": ["The learned potential PET-OMat, first guess at the structure, which DFT may not use (6 atoms): 10 s on 4 vCPUs (Intel Xeon).", "The learned potential PET-OMat, screening and relaxations of candidate slabs, 3 runs (at most 96 atoms): from 29 s (1 face) to 2.2 min (7 faces) on 16 vCPUs (AMD EPYC), summing to 3.4 min.", "r²SCAN relaxation in a fixed cell, 8 runs (spin-polarised, cell with vacuum): from 32 s (18 atoms, 64 k-points, 5 steps) to 9.6 min (36 atoms, 32 k-points, 5 steps) on 16 vCPUs, summing to 26 min.", "r²SCAN single point, 12 runs (spin-polarised): from 19 s (18 atoms, 144 k-points, cell with vacuum) to 11 min (60 atoms, 48 k-points, cell with vacuum) on 16 vCPUs, summing to 40 min.", "r²SCAN single point, 2 runs (6 atoms, spin-polarised): 3.2 min (2,448 k-points) and 3.4 min (2,736 k-points) on 4 vCPUs (Intel Xeon).", "Together these used 19 vCPU-hours.", "These runs were for 8 cuts of its faces together."]}}